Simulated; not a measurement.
{"formula": "Sb2Te3", "space_group": "R-3m", "property": "sound speeds, the Debye temperature, and rough estimates of the thermal conductivity", "method": {"name": "Christoffel's equation for sound, starting from the crystal as relaxed in OFR2", "program": "VASP 6.6.1", "run_in": "OFR2", "by_quantity": ["Debye temperature, longitudinal speed of sound, transverse speed of sound: OFR2, from the elastic constants"], "in_general": "The elastic constants, from strained cells in the ground state's own method, give the speeds and the Debye temperature. Cahill's model gives the conductivity of a glass, and Slack's formula a rough one for the crystal, with no scattering calculated and the anharmonicity guessed from Poisson's ratio. In our test on 51 measured crystals, with r²SCAN's elastic constants, Slack's was typically off by a factor of 2.6, either way. The ground state's own program gives the stresses. Our own scripts fit the elastic constants to them, and apply the published formulas.", "caveats": ["OFR2 has no long-range dispersion forces, so any speed that rests on contacts between neutral layers, chains or molecules is unsure."]}, "notes": ["OFR2 has no long-range dispersion forces, so any speed that rests on contacts between neutral layers, chains or molecules is unsure."], "values": {"longitudinal_sound_speed_of_a_polycrystal_in_km/s": 2.56, "shear_sound_speed_of_a_polycrystal_in_km/s": 1.53, "Debye_mean_of_the_sound_speeds_in_km/s": 1.6, "highest_sound_speed_in_any_direction_in_km/s": 3.33, "lowest_sound_speed_in_any_direction_in_km/s": 1.2, "acoustic_impedance_of_a_polycrystal_in_MRayl": 16.2, "Debye_temperature_from_the_elastic_constants_in_K": 149, "least_lattice_thermal_conductivity_at_300_K_by_Cahill's_model_in_W/(m_K)": 0.3, "lattice_thermal_conductivity_at_300_K_by_Slack's_formula_in_W/(m_K)": 2.6}, "structure": {"cell": {"a": 4.264, "c": 31.374}, "sites": [["Sb", "6c", 0, 0, 0.396], ["Te", "3a", 0, 0, 0], ["Te", "6c", 0, 0, 0.2168]], "relaxed_in": "OFR2", "starting_structure": "a measured one from the Crystallography Open Database"}, "notes_on_the_results": {"notes": ["Sound, from the elastic constants by VASP's OFR2: in a polycrystal 2.56 km/s lengthwise and 1.53 in shear, from a bulk modulus of 21.7 GPa, a shear modulus of 14.9 GPa and a density of 6.32 g/cm³. Its acoustic impedance is 16.2 MRayl.", "The three waves' speeds in km/s are 3.29, 2.08 and 1.23 along a; 1.70, 1.37 and 1.37 along c. Over all directions they range from 1.20 to 3.33.", "Debye temperature: 149 K, from a mean speed of 1.60 km/s, which is over the single crystal's directions and weights the slowest waves most.", "Cahill's model gives 0.30 W/(m K) at 300 K for the conductivity that its lattice would have as a glass, which is roughly the least that it could have.", "Slack's formula gives 2.6 W/(m K) at 300 K, for 5 atoms in the primitive cell and a Grüneisen parameter of 1.37, which is only guessed from Poisson's ratio, 0.22. No scattering of phonons was calculated."]}, "run_times": {"this_calculation": ["The learned potential PET-OMat, finite-difference Hessian to precondition DFT's relaxation, 5 runs (5 atoms): 9 to 10 s each on 4 vCPUs (AMD EPYC), summing to 49 s.", "VASP, OFR2 relaxation in a fixed cell for the elastic constants, 5 runs (5 atoms, 16×16×16 k-mesh, 3 steps): 10 min to 2.1 h each on 32 vCPUs (AMD EPYC), summing to 5.5 h.", "VASP, OFR2 single point for the elastic constants (5 atoms, 16×16×16 k-mesh): 6.7 min on 16 vCPUs (AMD EPYC).", "Together these used 177 vCPU-hours."]}}